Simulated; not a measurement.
{"property": "binding energies and charge levels of a defect pair", "host": "monoclinic HfO₂", "formula": "HfO2", "space_group": "P2_1/c", "defect": "Ti on a site of Hf next to an interstitial F", "symbol": "Ti_Hf–F_i", "method": "The defects' values and the gaps are calculated by DFT, and not measured. The main ones are the hybrid HSE06's, with PBE0's and r²SCAN's beside them where those were obtained. The program is the DFT code, a plane-wave PAW code, at 420 eV, with one mean-value k-point in each supercell. In every functional the cell is held at r²SCAN's lattice, and the host's sites and the distances between them are r²SCAN's. At each charge r²SCAN relaxed many starts in the small cell (sites, bonds made or broken, spins and random moves), and the best of those in the main cell. HSE06 then relaxed the best few at the charges that might be stable, with further starts where a carrier might settle on one atom. PBE0, whose gap is wider, relaxed HSE06's lowest states again. Charged cells have Kumagai and Oba's correction (Phys. Rev. B 89, 195205), by our own code, with the static permittivity. Band edges are the perfect crystal's in the same functional, a hybrid's from a coarse mesh plus r²SCAN's change to a fine one, and they aren't shifted to the measured gap. As a check of the size, r²SCAN's lowest structures were relaxed again in the large cell. There is no spin–orbit coupling, dispersion term or vibrational energy. Each run's spin is collinear and fixed. Open shells with no net spin were tried only on dangling bonds in a covalent crystal, or where some moments had turned over by themselves. Holes on separate anions were mostly tried only with parallel spins, so their net spin is undecided.", "known_error": "Against 60 measured levels of pairs, most of them in Si and none a deep one in an oxide, this method's HSE06 missed by 0.09 eV on average and by at most 0.42, so close levels or spins may be in the wrong order, and 14 of the 60 came out metastable or at or beyond a band's edge. Against 18 measured binding energies HSE06 missed by 0.21 eV on average and by at most 0.74, nearly always binding too strongly. Other functionals' values weren't checked against measurements. Levels in wide-gap oxides and nitrides are probably less sure, since they move with the share of exact exchange. The large cell moved about 95% of r²SCAN's levels and bindings by 0.09 eV or less, though it tends to move a layered host's further. Searching 61 defects again, with three times the random moves, found a lower state in HSE06 for 5 of them, by 0.2 to 0.5 eV, and at 7 of 183 stable charges.", "definitions": "The two parts are nearest neighbours of their kinds of site, and an interstitial lies beside its partner or on an atom beside it. A binding energy is the separate parts' energy less the pair's, so it's positive where they attract. At a fixed charge the parts share it in the cheapest way that their counted states allow, which may leave a hole (h⁺) or an electron (e⁻) to the crystal. At a given Fermi level each has its own stable charge, and electrons come and go at that level. A neutral defect is the lowest of its neutral state and its charged ones with their carriers given to the crystal, at the band's edge or self-trapped. Each charge has the lowest sites, shape and spin that were found for it, so a level may join states on unlike sites. Levels are thermodynamic. Stable charges, structures and unlabelled values are HSE06's. A level at or just beyond an edge is of a localised state, and may lie inside the real gap, above all where HSE06's is too narrow. Another functional's values are for the same charges, from its own valence band, and may lie outside its own gap. They're left out where no such state was obtained in it, or its lowest isn't counted. A state isn't counted if a carrier has over 30% of its weight spread on the far half of the atoms, so shallow, hydrogen-like levels are missing, and such a donor or acceptor shows as charged across the gap. Nor is one in which the host breaks down at an extreme charge, by joining its anions with more holes than the parts bring or by further atoms leaving their sites, though most that have a milder charge's shape do count, as do most pairs with v_O at +2. Such states weren't searched in full. A state's energy is its cell's less the perfect cell's, with its electrons exchanged at the valence band's top and no reservoir for its atoms. Its nearest atoms are in Å from its middle. An atom's moment is the spin in its share of the cell, which can be a neighbour's dangling bond's. A small v is a vacancy.", "notes_with_values_in_HSE06_unless_they_name_another_method": ["Some of these results are doubtful; see the notes after them."], "band_gap_eV": {"HSE06": 5.69, "PBE0": 6.45, "r2SCAN": 4.59}, "binding_energies": {"at_fixed_charge": [{"reaction": "Ti_Hf(0) + F_i(0) → Ti_Hf–F_i(0)", "binding_eV": {"HSE06": 0.23, "PBE0": 0.23, "r2SCAN": 0.23, "r2SCAN_in_the_large_cell": 0.23}}, {"reaction": "Ti_Hf(0) + F_i(-1) → Ti_Hf–F_i(-1)", "binding_eV": {"HSE06": 0.19, "PBE0": 0.19, "r2SCAN": 0.17, "r2SCAN_in_the_large_cell": 0.18}}, {"reaction": "Ti_Hf(-1) + F_i(-1) → Ti_Hf–F_i(-2)", "binding_eV": {"HSE06": -0.02, "PBE0": -0.01, "r2SCAN": 0.01, "r2SCAN_in_the_large_cell": 0.0}}, {"reaction": "Ti_Hf(-2) + F_i(-1) → Ti_Hf–F_i(-3)", "binding_eV": {"HSE06": -0.14, "PBE0": -0.14, "r2SCAN": -0.11, "r2SCAN_in_the_large_cell": -0.14}}], "by_fermi_level_in_HSE06": [{"fermi_level": "the host's own trapped hole's", "reaction": "Ti_Hf(+1) + F_i(+1) + 2 e⁻ → Ti_Hf–F_i(0)", "doubt": "Undecided, since in HSE06 it would move by +0.9 eV with the rearranged states that aren't counted.", "binding_eV": {"HSE06": -0.39}}, {"fermi_level": "mid-gap", "reaction": "Ti_Hf(0) + F_i(-1) → Ti_Hf–F_i(-1)", "binding_eV": {"HSE06": 0.19}}, {"fermi_level": "the conduction band's bottom", "reaction": "Ti_Hf(-2) + F_i(-1) → Ti_Hf–F_i(-3)", "binding_eV": {"HSE06": -0.14}}], "between_neutral_defects_in_HSE06": {"binding_eV": {"HSE06": 0.23}, "with_their_carriers_in_the_crystal": []}}, "stable_charges_in_HSE06": [0, -1, -2, -3], "charge_transition_levels": [{"transition": "(0/-1)", "above_valence_band_eV": {"HSE06": 1.32, "PBE0": 1.71, "r2SCAN": 0.67, "r2SCAN_in_the_large_cell": 0.66}, "below_conduction_band_in_HSE06_eV": 4.37}, {"transition": "(-1/-2)", "above_valence_band_eV": {"HSE06": 3.94, "PBE0": 4.32, "r2SCAN": 3.5, "r2SCAN_in_the_large_cell": 3.51}, "below_conduction_band_in_HSE06_eV": 1.75}, {"transition": "(-2/-3)", "above_valence_band_eV": {"HSE06": 5.43, "PBE0": 5.83, "r2SCAN": 4.57, "r2SCAN_in_the_large_cell": 4.59}, "below_conduction_band_in_HSE06_eV": 0.25}], "parts_alone": {"Ti_Hf": {"stable_charges_in_HSE06": [1, 0, -1, -2], "charge_transition_levels": [{"transition": "(+1/0)", "above_valence_band_eV": {"HSE06": 0.31, "PBE0": 0.69}, "below_conduction_band_in_HSE06_eV": 5.38}, {"transition": "(0/-1)", "above_valence_band_eV": {"HSE06": 3.74, "PBE0": 4.12, "r2SCAN": 3.33, "r2SCAN_in_the_large_cell": 3.33}, "below_conduction_band_in_HSE06_eV": 1.95}, {"transition": "(-1/-2)", "above_valence_band_eV": {"HSE06": 5.31, "PBE0": 5.71, "r2SCAN": 4.45, "r2SCAN_in_the_large_cell": 4.45}, "below_conduction_band_in_HSE06_eV": 0.38}]}, "F_i": {"stable_charges_in_HSE06": [1, 0, -1], "charge_transition_levels": [{"transition": "(+1/0)", "above_valence_band_eV": {"HSE06": 0.52, "PBE0": 0.9, "r2SCAN": -0.06, "r2SCAN_in_the_large_cell": -0.06}, "below_conduction_band_in_HSE06_eV": 5.17}, {"transition": "(0/-1)", "above_valence_band_eV": {"HSE06": 1.28, "PBE0": 1.66, "r2SCAN": 0.61, "r2SCAN_in_the_large_cell": 0.62}, "below_conduction_band_in_HSE06_eV": 4.41}]}}, "states": [{"method": "HSE06", "charge": 0, "stable_for_fermi_levels_eV": [0.0, 1.32], "net_spin_μB": 1, "structure": "One O lies between the sites, with 5 O at 2.07 to 2.67 Å, 3 Hf at 2.20 to 2.27 Å and 1 F at 2.33 Å. One Ti lies on a 7-fold site of Hf, with 6 O at 1.87 to 2.39 Å and 1 F at 2.46 Å. One F lies 0.99 Å from a 3-fold site of O, with 3 Hf at 2.15 to 2.75 Å, 6 O at 2.33 to 2.61 Å and 1 Ti at 2.46 Å. Its largest moments, in μB, are 0.61 on O and 0.36 on O.", "energy_eV": {"HSE06": 12419.259}, "of_which_Kumagai_Oba_correction_eV": 0, "nearest_atoms": ["O 0.14 -0.33 -1.78", "Ti 0.53 -0.52 1.72", "F -0.67 0.85 0.06", "O -0.62 0.78 2.41", "O -0.99 -1.50 1.16", "O 1.16 -1.91 2.90", "O 1.83 0.47 0.60", "O 0.30 1.19 -3.17", "Hf 0.92 1.63 -1.15", "O 1.69 0.52 3.20", "Hf 1.32 -0.57 -3.63", "Hf -1.80 -0.90 -0.73", "O 1.62 -2.12 0.31", "O -3.07 0.57 0.55", "O -0.82 -2.59 -1.32", "O -0.73 2.81 -1.49", "O 2.58 0.55 -2.03", "O 2.09 -2.05 -2.29", "O -0.34 -1.68 -4.03", "Hf -2.31 2.01 1.94", "O -2.57 0.56 -2.07", "O -1.15 3.51 1.20"], "next_state_found": {"method": "HSE06", "higher_by_eV": {"HSE06": 0.17}, "net_spin_μB": 1, "structure": "One Ti lies on a 7-fold site of Hf, with 7 O at 1.92 to 2.29 Å. One F lies between the sites, with 5 O at 2.11 to 2.58 Å and 3 Hf at 2.24 to 2.38 Å. Those two atoms are 3.19 Å apart. Its largest moments, in μB, are 0.71 on O and 0.22 on O."}}, {"method": "HSE06", "charge": -1, "stable_for_fermi_levels_eV": [1.32, 3.94], "net_spin_μB": 0, "structure": "One Ti lies on a 7-fold site of Hf, with 7 O at 1.84 to 2.53 Å. One F lies between the sites, with 3 Hf at 2.18 to 2.35 Å and 6 O at 2.26 to 2.59 Å. Those two atoms are 3.34 Å apart.", "energy_eV": {"HSE06": 12420.58}, "of_which_Kumagai_Oba_correction_eV": 0.161, "nearest_atoms": ["Ti 0.06 0.10 1.67", "F -0.06 -0.10 -1.67", "O -1.05 1.29 2.53", "O -1.38 -1.12 1.32", "O -0.78 1.00 0.17", "O 1.65 0.95 0.66", "O 1.29 0.99 3.24", "Hf 0.99 -0.08 -3.58", "O 0.82 -1.48 2.97", "Hf 0.56 2.02 -1.04", "O 0.01 1.70 -3.14", "Hf -2.10 -0.46 -0.56", "O -1.22 -2.19 -1.22", "O 1.78 -1.60 -2.25", "O 1.29 -1.67 0.35", "O 2.22 0.99 -1.97", "O -0.70 -1.19 -3.93"], "next_state_found": {"method": "HSE06", "higher_by_eV": {"HSE06": 0.04}, "net_spin_μB": 0, "structure": "One Ti lies on a 7-fold site of Hf, with 7 O at 1.84 to 2.40 Å. One F lies between the sites, with 3 Hf at 2.13 to 2.50 Å and 6 O at 2.26 to 2.59 Å. Those two atoms are 3.57 Å apart."}}, {"method": "HSE06", "charge": -2, "stable_for_fermi_levels_eV": [3.94, 5.43], "net_spin_μB": 1, "structure": "One Ti lies on a 7-fold site of Hf, with 7 O at 1.97 to 2.38 Å. One F lies between the sites, with 3 Hf at 2.20 to 2.37 Å and 7 O at 2.29 to 2.83 Å. Those two atoms are 3.25 Å apart. Its largest moments, in μB, are 0.90 on Ti.", "energy_eV": {"HSE06": 12424.519}, "of_which_Kumagai_Oba_correction_eV": 0.492, "nearest_atoms": ["Ti 0.06 0.05 1.62", "F -0.06 -0.05 -1.62", "O -1.49 -1.10 1.28", "O -1.09 1.40 2.51", "O -0.94 1.15 0.11", "O 1.64 1.06 0.60", "O 0.78 -1.48 3.02", "Hf 0.94 -0.01 -3.58", "Hf 0.47 2.07 -1.03", "O 1.31 1.07 3.25", "O -0.08 1.74 -3.12", "Hf -2.16 -0.37 -0.55", "O 1.23 -1.60 0.36", "O 1.72 -1.54 -2.26", "O -1.27 -2.11 -1.24", "O 2.17 1.05 -2.00", "O -0.75 -1.11 -3.92"], "next_state_found": {"method": "HSE06", "higher_by_eV": {"HSE06": 0.09}, "net_spin_μB": 1, "structure": "One Ti lies on a 7-fold site of Hf, with 7 O at 2.03 to 2.47 Å and 1 F at 2.62 Å. One F lies between the sites, with 2 Hf at 2.13 to 2.19 Å, 7 O at 2.27 to 2.73 Å and 1 Ti at 2.62 Å. Those two atoms are 2.62 Å apart. Its largest moments, in μB, are 0.91 on Ti."}}, {"method": "HSE06", "charge": -3, "stable_for_fermi_levels_eV": [5.43, 5.69], "net_spin_μB": 2, "structure": "One Ti lies on a 7-fold site of Hf, with 7 O at 2.08 to 2.37 Å. One F lies between the sites, with 3 Hf at 2.23 to 2.35 Å and 7 O at 2.30 to 2.80 Å. Those two atoms are 3.22 Å apart. Of the host's other atoms, these have drawn together: Hf–O from 3.73 to 2.85 Å. Its largest moments, in μB, are 1.60 on Ti.", "energy_eV": {"HSE06": 12429.952}, "of_which_Kumagai_Oba_correction_eV": 1.005, "nearest_atoms": ["Ti 0.10 0.04 1.61", "F -0.10 -0.04 -1.61", "O -1.18 1.43 2.50", "O -1.61 -1.09 1.23", "O 0.75 -1.52 3.04", "O 1.69 1.11 0.48", "Hf 0.88 0.01 -3.61", "Hf 0.41 2.09 -1.06", "O -1.04 1.25 0.05", "O 1.29 1.10 3.25", "O -0.15 1.73 -3.14", "Hf -2.18 -0.33 -0.56", "O 1.20 -1.61 0.32", "O 1.66 -1.54 -2.30", "O -1.33 -2.09 -1.29", "O 2.11 1.05 -2.08", "O -0.81 -1.09 -3.95", "Hf 2.68 -0.43 -0.64"], "next_state_found": {"method": "HSE06", "higher_by_eV": {"HSE06": 0.09}, "net_spin_μB": 2, "structure": "One Ti lies on a 7-fold site of Hf, with 7 O at 2.17 to 2.40 Å and 1 F at 2.74 Å. One F lies between the sites, with 3 Hf at 2.15 to 2.78 Å, 7 O at 2.32 to 2.74 Å and 1 Ti at 2.74 Å. Those two atoms are 2.74 Å apart. Its largest moments, in μB, are 1.65 on Ti."}}], "search": {"charges_tried": [-5, -4, -3, -2, -1, 0, 1, 2], "r2SCAN_relaxations_in_the_small_cell": 526, "r2SCAN_relaxations_in_the_main_cell": 63, "HSE06_relaxations": 42}, "host_crystal": {"lattice": "relaxed in r²SCAN", "primitive_cell_Å": ["5.1140 0.0000 -0.0063", "0.0000 5.1815 0.0000", "-0.8642 0.0000 5.2243"], "atoms_Å": ["Hf 0.8923 0.2168 1.5230", "Hf 3.3574 4.9648 3.6950", "Hf 3.7896 2.8075 1.0828", "Hf 0.4602 2.3740 4.1351", "O -0.1845 3.8465 2.7241", "O 4.4343 1.3350 2.4938", "O 4.0022 1.2557 5.1060", "O 0.2476 3.9258 0.1120", "O 1.6318 0.8613 3.4243", "O 2.6180 4.3202 1.7937", "O 2.1859 3.4521 4.4058", "O 2.0639 1.7294 0.8121"], "static_permittivity_in_r2SCAN_xx_yy_zz": [19.8, 18.3, 15.0], "supercells": {"small": {"atoms": 96, "nearest_image_Å": 10.6}, "main": {"atoms": 144, "nearest_image_Å": 12.4, "matrix": [[-1, 2, -1], [1, 2, 1], [2, -1, -1]], "k_point": [0.23, -0.23, -0.208]}, "large": {"atoms": 288, "nearest_image_Å": 15.9}}}, "notes_on_the_results": {"notes_with_values_in_HSE06_unless_they_name_another_method": ["Ti_Hf–F_i(0) has more of the host's atoms off their sites than at -1, so its further carriers may be held by the rearranged host as much as by the defect.", "In r²SCAN, at some Fermi levels, the atoms of Ti_Hf–F_i are lower as another defect of charge +2, which isn't counted. There: One O lies between the sites, with 1 O at 1.35 Å and 2 Hf at 2.17 to 2.61 Å. One Ti lies 0.32 Å from a 7-fold site of Hf, with 6 O at 1.89 to 2.20 Å and 1 F at 2.42 Å. One F lies on a 3-fold site of O, with 2 Hf at 2.14 to 2.15 Å, 1 Ti at 2.42 Å and 6 O at 2.44 to 2.75 Å. Its largest moments, in μB, are 0.47 on O, 0.25 on O and 0.21 on O.", "Ti_Hf–F_i(+1) has a state in which atoms of the host have joined or left their sites to take the further holes, which isn't counted. It would lie under the less positive charges for a Fermi level below 1.15 eV.", "Ti_Hf–F_i(+2) has a state in which atoms of the host have joined or left their sites to take the further holes, which isn't counted. It would lie under the less positive charges for a Fermi level below 0.75 eV.", "F_i(+1) is metastable: in r²SCAN the same atoms are 1.47 eV lower as another defect, which isn't counted and wasn't itself searched. There: One F lies on a 3-fold site of O, with 3 Hf at 2.15 to 2.26 Å and 5 O at 2.34 to 2.71 Å. One O lies 0.82 Å from a 3-fold site of O, with 1 O at 1.47 Å and 3 Hf at 2.15 to 2.41 Å. Those two atoms are 2.34 Å apart.", "F_i(+1) is metastable: in HSE06 the same atoms are 0.35 eV lower as another defect, which isn't counted and wasn't itself searched. There: One O lies between the sites, with 3 O at 2.05 to 2.28 Å, 3 Hf at 2.27 to 2.74 Å and 1 F at 2.35 Å. One F lies on a 3-fold site of O, with 3 Hf at 2.17 to 2.25 Å and 5 O at 2.35 to 2.66 Å. Those two atoms are 2.35 Å apart. Its largest moments, in μB, are 1.19 on O, 0.42 on O, 0.28 on O and 0.12 on O.", "F_i(0) has more of the host's atoms off their sites than at -1, so its further carriers may be held by the rearranged host as much as by the defect.", "In r²SCAN, at some Fermi levels, the atoms of F_i are lower as another defect of charge +2, which isn't counted. There: One O lies between the sites, with 1 O at 1.40 Å and 3 Hf at 2.16 to 2.76 Å. One F lies on a 3-fold site of O, with 3 Hf at 2.16 to 2.29 Å and 6 O at 2.48 to 2.76 Å. Those two atoms are 4.08 Å apart. Its largest moments, in μB, are 0.46 on O, 0.24 on O, 0.13 on O and 0.12 on O.", "In HSE06 the host traps a hole by itself, 0.10 eV from the band's edge, so a further one that a defect holds no more than 0.05 eV deeper isn't counted."]}, "run_times": ["search of many r²SCAN relaxations, four at a time, in the small cell, 11 runs (96 to 97 atoms): 1,681 to 7,654 s each on 16 vCPUs (AMD EPYC, Intel Xeon).", "r²SCAN relaxation, in the main cell, 64 runs: 79 to 824 s each on 8 vCPUs (AMD EPYC, Intel Xeon).", "HSE06 band edges, in the primitive cell (12 atoms): 17 s on 32 vCPUs (AMD EPYC).", "r²SCAN band edges, in the primitive cell, 2 runs (12 atoms): 8 to 42 s each on 32 vCPUs (AMD EPYC).", "HSE06 relaxation, in the main cell, 43 runs: 7 to 30 s each on one H100.", "r²SCAN relaxation, in the large cell: 94 s on 32 vCPUs (AMD EPYC).", "r²SCAN relaxation, in the large cell, 6 runs: 7 to 16 s each on one H100.", "PBE0 relaxation, in the main cell, 7 runs: 7 to 14 s each on one H100.", "PBE0 band edges, in the primitive cell (12 atoms): 15 s on 32 vCPUs (AMD EPYC)."]}